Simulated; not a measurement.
{"formula": "BaF2", "space_group": "Fm-3m", "property": "point defect", "of": {"defect": "Cl on F's site"}, "method": {"name": "HSE06 supercell at one k-point, with the atoms held where r²SCAN left them after a search in PBEsol, and corrected for its size", "program": "VASP 6.6.1, with our DFT code for the band gap and the permittivities, and pydefect 0.10.1 for the correction", "known_error": "This sort of defect wasn't checked systematically, but donors' levels deeper than 0.1 eV were 0.3 eV from measured ones on average, and anion vacancies' 0.5 eV."}, "notes": ["VASP then ran HSE06 on six of the defect's structures and on the perfect cell, with the atoms held. Those are the states that were stable in r²SCAN or might become so, and the hybrid hasn't tested any other charge. The valence-band top is the perfect cell's highest level, moved by r²SCAN's step from its k-point to the true top, and the gap of 8.8 eV is HSE06's by our DFT code.", "The remaining notes are on the crystal's structure and ground state.", "The gap of a halide in r²SCAN is typically 25 to 35% too narrow, by our tests."], "caution": "Some of these results are doubtful; see the notes after them.", "structure": {"cell": {"a": 6.194}, "sites": [["Ba", "4a", 0, 0, 0], ["F", "8c", 0.25, 0.25, 0.25]], "relaxed_in": "r²SCAN", "starting_structure": "a measured one from the Crystallography Open Database"}, "values": {"host_band_gap_eV": 8.77, "stable_charges": [2, 0, -1], "transition_levels": [{"charges": "+2/0", "above_valence_band_eV": 1.74, "below_conduction_band_eV": 7.03}, {"charges": "0/-1", "above_valence_band_eV": 8.69, "below_conduction_band_eV": 0.08}]}, "ground_state": {"method": "r²SCAN", "program": "our DFT code", "energy_above_hull_meV_per_atom": 0, "magnetic_order": "none"}, "notes_on_the_results": {"notes": ["Charges from +4 to −2 were calculated, in a supercell of 48 atoms whose images lie 10.7 Å apart. There, at one mean-value k-point, away from Γ, VASP relaxed 28 defect structures with PBEsol, and then, with r²SCAN, the best at each charge that the defect held. A relaxation stops, often at its first step in the second functional, once it is predicted to gain under 4 meV more in the first or 8 meV in the second, and that gain is counted. One that runs out of steps may have up to 50 meV left. The size correction (after Kumagai and Oba) uses a static permittivity of 7.7.", "As the Fermi level rises through the gap, the defect's charge goes from +2 to 0, then −1. (+2/0) lies 1.74 eV above the valence-band top and 7.03 eV below the conduction-band bottom. It takes more than one electron at once (negative U), and there the charge +1 lies 0.28 eV higher. (0/−1) lies 8.69 eV above the valence-band top and 0.08 eV below the conduction-band bottom.", "Counting from the valence-band top, the study from r²SCAN's energies, in the same gap, has (+3/+2) at 0.18 eV; (+2/0) at 1.71 eV; (0/−1) at 8.57 eV.", "At a charge of 0, it has 4 Ba at 2.89 Å and 6 F at 3.13 Å, where F had 4 Ba at 2.68 Å and 6 F at 3.10 Å. At a charge of −1, with one unpaired electron and 73% of the atoms' spin on six Ba, it has 4 Ba at 2.90 to 2.95 Å and 6 F at 3.06 to 3.15 Å, where F had 4 Ba at 2.68 Å and 6 F at 3.10 Å. At a charge of +2, it has 3 F at 1.88 to 3.10 Å, where F had 4 Ba at 2.68 Å and 6 F at 3.10 Å (of which 4 Ba are now 3.32 to 5.27 Å away and 5 F are now 3.39 to 5.94 Å away), and lies 3.1 Å off the site, and one F atom has moved 3.0 Å towards the defect's site.", "At a charge of +2 it has moved so far that it is really an interstitial beside a vacancy. An electron that might trap itself beside it wasn't sought. Only the nearest neighbours are listed, so longer bonds may be left out.", "The level (0/−1) lies so near the conduction-band bottom that the charge −1 may not be stable. In the study in r²SCAN, the last hole at a charge of +2 is bound hardly more deeply, if at all, than one that traps itself in the perfect crystal, which gains 1.61 eV with its self-interaction avoided. So it may belong or pass to the host, and that charge may not be stable. HSE06 often makes so wide a gap too narrow, by a few tenths of an eV or, in the widest, by over 2 eV, so levels may lie further from one edge or both than is given, and one just inside the true gap may be missed."]}, "run_times": {"this_property": ["Our DFT code, r²SCAN single point (3 atoms, 6×6×6 k-mesh): 4 s on 4 vCPUs (AMD EPYC).", "Our DFT code, HSE06 single point with band energies (3 atoms, 5×5×5 k-mesh, bands at 2 k-points): 8 s on 16 vCPUs (AMD EPYC).", "Our DFT code, r²SCAN single point with band energies (3 atoms, 7×7×7 k-mesh, bands at 4 k-points): 4 s on 4 vCPUs (AMD EPYC).", "Our DFT code, r²SCAN DFPT Γ-point phonons, permittivity and Born charges with their ground state (3 atoms, 6×6×6 k-mesh, further k-points of its own for the field's response): 9 s on 4 vCPUs (AMD EPYC).", "pydefect, finite-size charge corrections, 33 runs: 2 to 4 s each on 4 vCPUs, summing to 81 s.", "Its runs, timed or not, include those on the perfect crystal, and the semilocal search for the defect's structures."]}}